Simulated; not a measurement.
{"formula": "PrCrGe3", "space_group": "P6_3/mmc", "property": "orbital make-up of the electronic states", "method": {"name": "r²SCAN, with Löwdin's projections of the states", "program": "our DFT code", "known_error": "In our tests on 61 crystals, our DFT code and VASP agreed within 0.05 eV on a centre and 1 point on a share nine times in ten, but another choice of orbitals often changes a share by 10 to 60% of itself, and typically moves a centre by 0.1 eV, or by 0.3 for an early metal's d and 0.7 for a metal's p."}, "notes": ["Our DFT code projects the states on free atoms' orbitals, made orthogonal by Löwdin's method, and our own script averages over energy, so counts and shares are approximate.", "A shell's centre is the mean energy of the middle 80% of its filled states, over all its element's atoms, and its marks are the means around their 10% and 90% points. Its count includes its share of the bonds, so a formally empty shell has one too.", "Energies are from the Fermi level, and states are counted down to −17 eV. A shell may have gaps between its marks, so its centre is a mean and needn't be a level. Weight in a distant band can pull a mark far out, and the centre too.", "Densities of states are of both spins, and are converged to about 5%, except beside narrow peaks and in dips. Those at the Fermi level are averaged over about 0.1 eV, so beside a steep edge they take in its tail.", "The rest of the states lies in shells that aren't named, such as most elements' outer s, or in no orbital, as between the atoms. Most metals' empty p shells aren't projected on, so their neighbours' counts and shares take in part of that weight.", "The d shell of Pr is wide enough to take in part of the neighbours' states, so its weight in the filled states and at the Fermi level can be too high.", "The remaining notes are on the crystal's structure and ground state.", "Pr is calculated as trivalent, with its 4f electrons held in the core, so their moment and levels are left out. Its PAW file is pslibrary's, regenerated with an added f projector that was set by agreement with VASP.", "r²SCAN puts the magnetic metals Cr, Fe and Co too low in energy beside many of their compounds, so one that has been made can seem unstable, most of all where that element is among its competing phases.", "r²SCAN can give a metal moments that are too large, or that the real one lacks, and can choose the wrong order."], "values": {"filled_shells": {"Pr 5d": {"electrons_per_atom": 2.2, "centre_eV": -3.68, "lower_mark_eV": -9.2, "upper_mark_eV": -1.1}, "Cr 3d": {"electrons_per_atom": 5.1, "centre_eV": -2.43, "lower_mark_eV": -4.8, "upper_mark_eV": -1.0}, "Ge 4s": {"electrons_per_atom": 1.4, "centre_eV": -9.26, "lower_mark_eV": -11.8, "upper_mark_eV": -5.6}, "Ge 4p": {"electrons_per_atom": 2.8, "centre_eV": -3.58, "lower_mark_eV": -7.8, "upper_mark_eV": -1.4}}, "states_at_the_fermi_level_per_eV_per_atom": 0.24, "mean_states_per_eV_per_atom_in_ranges_from_the_fermi_level": {"−1.5 to 0 eV": 0.34, "−0.3 to 0 eV": 0.24, "0 to 0.3 eV": 0.47, "0 to 1.5 eV": 0.66}, "shares_at_the_fermi_level_percent": {"Cr 3d": 36, "Ge 4p": 33, "Pr 5d": 18, "Ge 4s": 8, "the rest": 5}, "states_at_the_fermi_level_per_eV_per_atom_of_its_element": {"Pr 5d": 0.22, "Cr 3d": 0.44, "Ge 4s": 0.032, "Ge 4p": 0.13}}, "structure": {"cell": {"a": 6.173, "c": 5.908}, "sites": [["Pr", "2c", "1/3", "2/3", 0.25], ["Cr", "2a", 0, 0, 0], ["Ge", "6h", 0.8045, 0.609, 0.25]], "relaxed_in": "r²SCAN", "starting_structure": "a measured one from the Crystallography Open Database"}, "ground_state": {"method": "r²SCAN", "program": "our DFT code", "energy_above_hull_meV_per_atom": 46, "magnetic_order_without_4f_moments": "antiferromagnetic"}, "notes_on_the_results": {"notes": ["Within 1.5 eV of the Fermi level the density of states, per eV and atom and averaged over about 0.1 eV, is highest (0.85) at the upper end of that range. Within 1.5 eV of the Fermi level it is lowest (0.12) at −0.45 eV."]}, "run_times": {"this_property": ["Our DFT code, r²SCAN single point with density of states (20 atoms, 147 k-points, 864-point k-mesh for the density of states, spin-polarised): 1.7 min on 16 vCPUs (AMD EPYC)."]}}